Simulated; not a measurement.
{"formula": "Zr2NbPd", "space_group": "P4/mmm", "property": "surface energy and work function", "of": {"face": "(1 0 0)", "termination": "half a plane of Zr, with NbPd at 1.69 Å beneath it as cut"}, "method": {"name": "r²SCAN on a slab", "program": "dft", "known_error": "In our r²SCAN tests, work functions were 0.2 eV too low on average and up to 0.7 (37 faces of 16 crystals), and five elements' mean surface energies within 21% of measurement; compounds' are untested."}, "notes": ["The surface stress is rough: in our test on one face of a metal, it went from 0.8 to 1.9 N/m with the mesh and the thickness.", "The cut leaves half of one plane on each side, and a face that ends in a whole plane can have very different values.", "The slab is bare and stoichiometric. A learned potential (PET-OMat) chose its cut and starting positions, from which r²SCAN relaxed it. A reconstruction may have been missed, and no other thickness was tried."], "structure": {"cell": {"a": 3.371, "c": 6.804}, "sites": [["Zr", "2g", 0, 0, 0.2515], ["Nb", "1c", 0.5, 0.5, 0], ["Pd", "1d", 0.5, 0.5, 0.5]], "relaxed_in": "r²SCAN", "starting_structure": "a calculated one from the Alexandria database", "slab": {"atoms": 40, "thickness_A": 16.9, "surface_cell": {"a": 3.37, "b": 13.61, "gamma": 90.0}}}, "values": {"surface_energy_J_per_m2": 2.17, "work_function_eV": 3.08, "tensile_surface_stress_averaged_over_directions_N_per_m": 1.3, "outer_atoms_move_out_from_slab_middle_A": {"Zr": -0.23}}, "ground_state": {"method": "r²SCAN", "program": "dft", "energy_above_hull_meV_per_atom": 40, "magnetic_order": "none"}, "notes_on_the_results": {"notes": ["The cut breaks 17.4 Zr–Nb (2.93 Å), 17.4 Zr–Pd (2.92 Å), 13.1 Zr–Zr (3.37 to 3.38 Å), 4.4 Nb–Nb (3.37 Å) and 4.4 Pd–Pd (3.37 Å) bonds per nm², for the two new faces together.", "Another cut of this face gives 2.13 J/m², as the mean of its two sides."]}, "run_times": {"this_property": ["The learned potential PET-OMat, first guess at the structure, which DFT may not use (4 atoms): 11 s on 4 vCPUs (AMD EPYC).", "The learned potential PET-OMat, screening and relaxations of candidate slabs, 3 runs (at most 112 atoms): from 26 s (1 face) to 1.8 min (14 faces) on 16 vCPUs (AMD EPYC), summing to 2.7 min.", "r²SCAN relaxation in a fixed cell (8 atoms, 121 k-points, cell with vacuum, 4 steps): 38 s on 4 vCPUs (Intel Xeon).", "r²SCAN relaxation in a fixed cell, 5 runs (cell with vacuum): from 30 s (20 atoms, 55 k-points, 4 steps) to 2.2 min (40 atoms, 33 k-points, 5 steps) on 16 vCPUs, summing to 6.2 min.", "r²SCAN single point, 6 runs: from 18 s (4 atoms, 2,890 k-points) to 94 s (8 atoms, 1,496 k-points) on 4 vCPUs (Intel Xeon), summing to 5.4 min.", "r²SCAN single point, 6 runs: from 17 s (8 atoms, 1,530 k-points) to 2.2 min (20 atoms, 136 k-points, cell with vacuum) on 16 vCPUs (Intel Xeon), summing to 7.3 min.", "Together these used 4.7 vCPU-hours.", "These runs were for 6 cuts of its faces together."]}}